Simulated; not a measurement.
{"formula": "Ca3Ag5", "space_group": "P-62m", "property": "relaxed structure and formation energy", "method": {"name": "r²SCAN", "program": "dft", "known_error": "On alloys and other crystals with few anions or none in our tests, it missed measured formation enthalpies by 0.05 eV per atom and volumes by 1.5% on average. Its competing phases and elements may have used any of our builds. Put on one zero, their energies agreed within 0.13 meV per atom in nine of ten, but about one magnetic run in fifty ended in another state."}, "notes": ["A learned potential took the relaxation's first steps, and DFT finished it. No distortion of lower symmetry was looked for, except any that an order of spins or orbitals brings, so the crystal may be unstable against one.", "The hull is built from a list of measured and predicted phases of these elements, in the same method. Most of those were relaxed by a learned potential and then loosely by DFT, which in a few left the potential's cell as it was.", "In our tests the cohesive energies of 22 transition metals missed by 0.4 eV per atom on average, and a compound carries its elements' errors in proportion.", "The states at the Fermi level are averaged over about 0.1 eV.", "A label such as Ag1 counts that element's sites, in the structure's order.", "The formation energy is relative to fcc Ca and fcc Ag.", "Our list of phases has no other structure of this formula, so none was compared."], "structure": {"cell": {"a": 7.239, "c": 4.215}, "sites": [["Ca", "3f", 0.3727, 0, 0], ["Ag", "2d", "1/3", "2/3", 0.5], ["Ag", "3g", 0.7668, 0, 0.5]], "relaxed_in": "r²SCAN", "before_relaxation": {"source": "a calculated one from the Alexandria database", "space_group": "P-62m", "cell": {"a": 7.34, "c": 4.2}, "sites": [["Ca", "3f", 0.3761, 0, 0], ["Ag", "2d", "1/3", "2/3", 0.5], ["Ag", "3g", 0.767, 0, 0.5]]}}, "values": {"formation_energy_eV_per_atom": -0.259, "energy_above_hull_meV_per_atom": 27, "cohesive_energy_eV_per_atom": 2.83, "band_gap_eV": 0.0, "states_at_fermi_level_per_eV_per_atom": 0.34, "unenhanced_sommerfeld_coefficient_mJ_per_K2_per_mol_of_atoms": 0.81, "density_g_per_cm3": 5.73, "volume_Å3_per_atom": 23.91, "magnetic_order": "none", "dimensions_of_bonding": 3, "is_polar": false, "nearest_neighbours_Å": {"Ag–Ag": 2.85, "Ca–Ag": 3.11}, "neighbours": {"Ca": "10 Ag (4 at 3.11, 4 at 3.16 and 2 at 3.55 Å)", "Ag1": "3 Ag at 2.85 Å and 6 Ca at 3.11 Å", "Ag2": "4 Ag (2 at 2.85 and 2 at 2.92 Å) and 6 Ca (4 at 3.16 and 2 at 3.55 Å)"}, "shortest_distances_of_other_pairs_Å": {"Ca–Ca": 3.96}, "lowest_mixture_of_other_formulas": [{"formula": "CaAg2", "space_group": "Imma", "share_of_atoms": 0.75, "formation_energy_eV_per_atom": -0.28, "structure_is_from": "the Materials Project"}, {"formula": "CaAg", "space_group": "Cmcm", "share_of_atoms": 0.25, "formation_energy_eV_per_atom": -0.306, "structure_is_from": "the Materials Project"}], "energy_above_that_mixture_meV_per_atom": 27}, "notes_on_the_results": {"notes": ["The relaxed crystal is itself among the listed phases, one from Alexandria.", "No lower state came from starting with parallel spins."]}, "run_times": {"relaxation_and_ground_state": ["The learned potential PET-MAD, first guess at the structure, which DFT may not use (8 atoms): 14 s on 4 vCPUs (AMD EPYC).", "r²SCAN single point, 5 runs (8 atoms): from 10 s (200 k-points, light settings) to 17 s (200 k-points, spin-polarised, light settings) on 4 vCPUs (AMD EPYC), summing to 72 s.", "r²SCAN relaxation (8 atoms, 225 k-points, 7 steps): 26 s on 4 vCPUs (AMD EPYC).", "r²SCAN relaxation (8 atoms, 588 k-points, 5 steps): 16 s on 16 vCPUs (AMD EPYC).", "r²SCAN single point with band energies (8 atoms, 360 k-points, bands at 120 k-points): 32 s on 4 vCPUs (AMD EPYC).", "Together these used 14 vCPU-minutes."]}}